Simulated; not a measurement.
{"formula": "BaIr12B6", "space_group": "R-3m", "property": "optical response and colour of a metal", "method": {"name": "r²SCAN", "program": "dft", "known_error": "In our tests on 21 metals, its reflectance near 633 nm missed the measured one by 4 percentage points in the median, but by 19 to 28 in copper, TiN and AuAl₂, and in an earlier test by 38 in VN."}, "notes": ["The spectrum is that of independent particles, without local fields or spin–orbit coupling. The free electrons' damping isn't calculated, but taken as 0.1 eV. The transitions between bands are smeared by 0.1 eV, and their lifetimes, which would smooth peaks and dips, are left out.", "A reflectance is a flat surface's at normal incidence, and the colour is that of its mirror reflection in daylight. They and ε are means over polarisations. The film is free-standing and has that mean ε, and the sunlight is AM1.5G. The sphere is far smaller than the wavelength, and a value for a range is a mean over photon energy.", "The lowest plasmon is taken as the first energy at which ε₁ rises through zero with an ε₂ under 2, or under 5 if that zero is sharp."], "values": {"unscreened_plasma_energy_of_free_electrons_eV": 2.87, "least_unscreened_plasma_energy_over_polarisations_eV": 2.7, "polarisation_of_plasmon_and_onset": "along c", "lowest_plasmon_eV": null, "interband_onset_eV": null, "reflectance_percent": {"450 nm": 55, "550 nm": 55, "633 nm": 56, "650 nm": 57}, "permittivity_at_633_nm": {"ε1": 2.1, "ε2": 25}, "interband_ε2": {"0.5 eV": 82, "0.75 eV": 47, "1 eV": 28, "1.25 eV": 29, "1.5 eV": 32, "2 eV": 25, "3 eV": 17, "5 eV": 8.8}, "colour_CIELAB": {"L*": 79, "a*": 1, "b*": 0, "C*": 1}, "sunlight_absorbed_by_an_opaque_piece_percent": 42, "daylight_through_a_10_nm_film_percent": 18, "width_of_hyperbolic_range_eV": 0.0, "absorption_of_a_small_sphere_in_water_um2_per_um3": {"400 to 700 nm": 12, "700 to 1350 nm": 4.2}, "mean_interband_ε2_from_800_to_2500_nm": 39}, "structure": {"cell": {"a": 10.247, "c": 8.247}, "sites": [["Ba", "3a", 0, 0, 0], ["Ir", "18g", 0.3647, 0, 0.5], ["Ir", "18h", 0.0887, 0.9113, 0.3631], ["B", "18h", 0.1444, 0.8556, 0.6284]], "relaxed_in": "r²SCAN", "starting_structure": "a calculated one from the Alexandria database"}, "ground_state": {"method": "r²SCAN", "program": "dft", "energy_above_hull_meV_per_atom": 31, "magnetic_order": "none"}, "notes_on_the_results": {"notes": ["The free electrons' plasma energy is 2.87 eV (2.7 across c and 3.2 along c). The plasmon is given for light polarised along c, where the crystal conducts best. That polarisation's ε₁ first rises through zero at 1.12 eV, but with an ε₂ of 28 that is too damped to count as a plasmon. That polarisation has no plasmon up to 24 eV.", "For light polarised along c, the ε₂ of the transitions between bands is already over 1 at 0.3 eV, the lowest energy that is looked at, so no onset is given.", "At 633 nm, depending on the polarisation, it reflects 57% across c and 53% along c, a contrast of 4 points.", "The absorption of a small sphere of it in water has no strong, clear peak between 0.5 and 5 eV, but rises to 51 μm² per μm³ by 5 eV. The sphere's plasmon needs ε₁ near −3.5 and a small ε₂.", "From 5.36 eV to 6.81 eV, ε₁ is negative for one polarisation and positive for another, and that is the widest of several such stretches. But to count as hyperbolic it has to be larger in size than ε₂ in both, and no such range is 0.05 eV wide. Within that stretch it comes nearest at 6.08 eV, where ε is −1.1 + 7.6i across c and 2.8 + 9.3i along c."]}, "run_times": {"this_property": ["r²SCAN single point with independent-particle optics (19 atoms, 275 k-points, 262 bands, k·p interpolation between the k-points): 3.2 min on 4 vCPUs (AMD EPYC)."]}}